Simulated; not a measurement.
{"formula": "ScInS2", "space_group": "R-3m", "property": "point defect", "of": {"defect": "Sn on In's site"}, "method": {"name": "HSE06 supercell at one k-point, with the atoms held where r²SCAN left them after a search in PBEsol, and corrected for its size", "program": "VASP 6.6.1, with our DFT code for the band gap and the permittivities, and pydefect 0.10.1 for the correction"}, "notes": ["Charges from +1 to −3 were calculated, in a supercell of 48 atoms whose images lie 10.8 Å apart. There, at one mean-value k-point, away from Γ, VASP relaxed 23 defect structures with PBEsol, and then, with r²SCAN, the best at each charge that the defect held. A relaxation stops, often at its first step in the second functional, once it is predicted to gain under 4 meV more in the first or 8 meV in the second, and that gain is counted. One that runs out of steps may have up to 50 meV left. The size correction (after Kumagai and Oba) uses a static permittivity of 44 to 119 by axis.", "Only the nearest neighbours are listed, so longer bonds may be left out."], "caution": "Some of these results are doubtful; see the notes after them.", "values": {"host_band_gap_eV": 0.83, "stable_charges": [1, -3], "transition_levels": [{"charges": "+1/-3", "above_valence_band_eV": 0.59, "below_conduction_band_eV": 0.24}]}, "structure": {"cell": {"a": 3.753, "c": 22.289}, "sites": [["Sc", "3a", 0, 0, 0], ["In", "3b", 0, 0, 0.5], ["S", "6c", 0, 0, 0.2691]], "relaxed_in": "r²SCAN", "starting_structure": "a calculated one from the Alexandria database"}, "ground_state": {"method": "r²SCAN", "program": "our DFT code", "energy_above_hull_meV_per_atom": 49, "magnetic_order": "none"}, "notes_on_the_results": {"notes": ["VASP then ran HSE06 on five of the defect's structures and on the perfect cell, with the atoms held. Those are the states that were stable in r²SCAN or might become so, and the hybrid hasn't tested any other charge. The valence-band top is the perfect cell's highest level, moved by r²SCAN's step from its k-point to the true top, and the gap of 0.8 eV is HSE06's by our DFT code.", "As the Fermi level rises through the gap, the defect's charge goes from +1 to −3. (+1/−3) lies 0.59 eV above the valence-band top and 0.24 eV below the conduction-band bottom. It takes more than one electron at once (negative U), and there the charge 0 lies 0.16 eV higher, −1 lies 0.17 eV higher and −2 lies 0.15 eV higher.", "Counting from the valence-band top, the study from r²SCAN's energies, in the same gap, has (+1/−3) at 0.55 eV.", "At a charge of +1, it has 3 S at 2.62 Å and 6 In at 3.90 to 3.92 Å, where In had 6 S at 3.15 Å and 6 In at 3.75 Å (of which 3 S are now 3.65 Å away), and lies 0.7 Å off the site. At a charge of −3, it has 3 S at 2.58 to 3.23 Å and 4 In at 2.94 to 3.84 Å, where In had 6 S at 3.15 Å and 6 In at 3.75 Å (of which 2 In are now 5.30 to 5.34 Å away and 3 S are now 3.77 to 4.49 Å away), and lies 1.7 Å off the site.", "That near the conduction-band bottom, and at so high a charge, (+1/−3) may not lie in the gap at all, given the error of the correction for the cell's size.", "The remaining notes are on the crystal's structure and ground state.", "Another structure of this formula, one built by analogy with a form of TlScS₂, in space group P6_3/mmc, lies 7 meV per atom below the crystal.", "At its size, the gap in r²SCAN is typically 20 to 40% too narrow, by our tests, and can be under half the real one."], "on_the_method": {"known_error": "Twenty donors' levels were 0.13 eV from measured ones on average, but the eight deeper than 0.1 eV were 0.3 off and the worst 1.2."}}, "run_times": {"this_property": ["Our DFT code, r²SCAN single point, 2 runs (4 atoms): 4 s (100 k-points) and 4 s (400 k-points) on 4 vCPUs (Intel Xeon).", "Our DFT code, HSE06 single point with band energies (4 atoms, 196 k-points, bands at 2 k-points): 23 s on 16 vCPUs (Intel Xeon).", "Our DFT code, r²SCAN single point with band energies (4 atoms, 256 k-points, bands at 4 k-points): 4 s on 4 vCPUs (Intel Xeon).", "Our DFT code, r²SCAN DFPT Γ-point phonons, permittivity and Born charges with their ground state (4 atoms, 196 k-points, further k-points of its own for the field's response): 45 s on 4 vCPUs (Intel Xeon).", "Our DFT code, r²SCAN DFPT Γ-point phonons with their ground state (4 atoms, 722 k-points): 26 s on 16 vCPUs (Intel Xeon).", "pydefect, finite-size charge corrections, 29 runs: 2 to 3 s each on 4 vCPUs, summing to 66 s.", "Its runs, timed or not, include those on the perfect crystal, and the semilocal search for the defect's structures."]}}